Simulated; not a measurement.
{"material": "amorphous SiO₂/largely crystalline HfO₂ with an oxide layer of 50% Mg and 50% Po, at 10.9×10¹⁴ cations/cm²", "family": "thinner and thicker dipole layers between amorphous silica and largely crystalline hafnia", "design": {"dopant": "Mg", "codopant": "Po", "share": 50, "cations": 12}, "added_cations_1e14_per_cm2": {"Mg": 5.44, "Po": 5.44}, "method": "Learned potentials made this structure. NEP89 quenched the two films, and PET-MAD relaxed them, and then, with every mass set to 25 u, melted the middle of the stack at 5000 K, held it at 3200 K for 4.5 ps, cooled it to 1400 K in 9 ps and then to 100 K, and relaxed it. r²SCAN at 500 eV (PAW, Γ point, dipole correction) then relaxed it for up to 12 steps, towards 0.12 eV/Å. Atoms tagged 0 stayed where the potentials put them, and those tagged 2 moved as one body. The undoped stacks' and crystalline oxides' values were calculated beforehand in the DFT code, with the same PAW files. A threshold shift is the vacuum step of a blank, which is the same stack with a layer of HfO₂, less this stack's. The blank's layer has as many cations as this one. What HSE06 adds to the blank is taken from a blank with eight. No cell was tested for whether bonds still join the silica to the hafnia.", "check_against_measurements": "At this dose the method failed its check. With La, Al and Y, mean shifts from the blank were 0.37 V off, where predicting no shift gives 0.29, though the three came out in the measured order. From the stack with no layer, which wasn't the check's zero, they were 0.20 V off. The measured values were interpolated or scaled from other doses, and the other elements and quantities are unchecked at this one. Measured with Mg alone, in other stacks: −0.2 V (Ritzenthaler et al., ICICDT 2015) and −0.5 V (Sato et al., VLSI Symposium 2008), both at unknown doses. No measured shift was compared for Po.", "limits": "There is no silicon channel, gate metal or fixed charge, and the layer was put at the interface by hand. The potentials have no explicit long-range electrostatics. PET-MAD's energies favour large dipoles more than r²SCAN's do, so it probably exaggerates differences between layers. The slab's free faces can set its gap. The melt's height is fixed by an assumed volume for each oxide, which the added thickness mostly repeats.", "note": "This is one small glass. Its step scatters from glass to glass by 0.6 to 1.2 V, depending on the layer, so only the mean of many is a prediction. A state's shares are as the DFT code divides it among the atoms, and another division would give other shares.", "zero_of_the_shifts": "The blank only adds HfO₂ to HfO₂, which should shift nothing, yet its vacuum step lies 0.41 ± 0.05 V from that of the stack with no layer, for an unknown cause. So the zero of these shifts is unsure by about that much, and those from the blank were mostly more negative than the measured ones.", "threshold_shift_of_all_cells_V": {"mean": -0.661, "standard_error": 0.072, "cells": 127, "mean_from_the_stack_with_no_layer": -0.252}, "r2SCAN": {"vacuum_step_hafnia_less_silica_eV": -1.364, "slab_gap_eV": 2.546, "highest_filled_state_shares": {"Si": 0.04, "O": 0.95, "Hf": 0.0, "Po": 0.0, "Mg": 0.01}, "lowest_empty_state_shares": {"Si": 0.01, "O": 0.46, "Hf": 0.06, "Po": 0.47, "Mg": 0.0}, "threshold_shift_V": -0.39, "largest_force_left_eV_per_angstrom": 0.067, "dopants": {"Mg": {"effective_coordination_number": 4.53, "oxygen_bond_angstrom": 2.051, "share_of_its_oxygens_on_Si": 0.54, "share_of_its_oxygens_on_Hf": 0.38}, "Po": {"effective_coordination_number": 3.9, "oxygen_bond_angstrom": 2.106, "share_of_its_oxygens_on_Si": 0.43, "share_of_its_oxygens_on_Hf": 0.43}}, "Si_O_Si_bridges": 39, "oxygens_on_one_Si": 18, "O_O_bonds": 0}, "structure_from_the_learned_potentials": {"cell_angstrom": [10.5, 10.5, 30.0], "elements": "Si O O O O O O O O O Si O Si O O Si Si Si O O O O Si O O O O O Si O O Si O O O Si Si O O O O O O O O Si O Si O O Si Si Si O Si Si Si Si O O Si O O Si O O O Si O O Si O O O Hf Hf Hf O O Hf Hf O O O O Hf O O O Hf O O Hf O O O Hf O O Hf Hf Hf O Hf O O O O Hf O Hf O O O Hf Hf O O O O Hf O Hf O Hf O O O O Hf O O O O O O O Hf O O O O Hf Hf O O O O O O O O O O Po Po Po Mg Mg O O Mg Po O Po Po Mg O O Mg Mg O O O", "tags": "101111111000101100001001001001001111110001001000101111111000110011000111211211111111222211121212121221211221222221112122212122121222112111211222111111111111111111111111111111", "positions_angstrom": [[8.525, 3.098, 13.557], [1.604, 3.578, 8.628], [2.762, 2.351, 12.482], [0.143, 5.502, 9.646], [2.386, 3.564, 15.287], [8.613, 9.805, 9.954], [7.634, 2.008, 14.418], [10.144, 3.089, 13.867], [5.659, 9.327, 10.469], [5.848, 6.997, 8.991], [1.526, 3.075, 7.095], [8.261, 9.441, 5.364], [9.056, 2.863, 10.583], [1.726, 1.472, 7.03], [0.643, 8.59, 10.097], [5.081, 6.655, 12.378], [8.939, 3.014, 6.01], [4.393, 4.19, 7.037], [9.164, 0.213, 7.487], [5.529, 4.785, 5.979], [4.411, 1.126, 10.705], [5.599, 0.946, 6.193], [9.341, 0.075, 5.87], [4.137, 7.841, 13.001], [7.541, 5.536, 7.548], [2.897, 3.779, 6.432], [9.355, 5.77, 11.917], [0.413, 10.182, 5.608], [8.28, 0.438, 8.808], [6.553, 9.338, 17.427], [4.138, 5.215, 8.27], [7.196, 8.347, 5.996], [0.166, 3.177, 10.829], [6.997, 10.238, 13.13], [8.366, 4.226, 10.038], [3.222, 8.963, 13.676], [2.039, 8.757, 9.228], [5.786, 0.568, 15.413], [1.435, 9.415, 7.848], [3.192, 10.084, 5.959], [8.231, 4.339, 5.307], [4.445, 6.25, 10.914], [5.116, 2.912, 7.733], [6.744, 0.899, 8.522], [8.388, 6.858, 9.723], [7.1, 5.345, 5.989], [7.702, 2.66, 7.034], [7.386, 6.855, 8.492], [2.947, 9.711, 10.142], [7.171, 6.848, 5.309], [1.174, 4.27, 10.016], [4.328, 6.48, 9.306], [3.974, 1.3, 12.265], [8.942, 1.765, 9.462], [4.5, 10.186, 9.866], [10.027, 9.578, 10.89], [6.426, 0.975, 13.886], [1.708, 10.411, 6.591], [7.702, 8.119, 7.526], [9.097, 1.572, 5.218], [9.172, 5.597, 10.322], [5.844, 6.118, 17.283], [4.488, 10.1, 8.188], [6.295, 1.896, 7.331], [0.129, 0.415, 11.467], [6.615, 7.15, 12.321], [5.653, 8.899, 6.014], [4.717, 10.113, 6.579], [10.487, 3.394, 6.521], [8.1, 4.607, 16.504], [8.438, 3.454, 17.569], [2.995, 7.426, 8.988], [4.704, 5.913, 24.781], [1.227, 5.905, 21.145], [5.118, 5.893, 19.393], [6.143, 9.416, 23.255], [10.484, 2.513, 19.319], [1.261, 7.02, 16.223], [1.099, 4.173, 19.175], [7.624, 0.602, 20.616], [2.505, 7.603, 20.648], [6.006, 0.645, 19.324], [6.389, 9.361, 21.09], [6.445, 4.274, 19.209], [2.262, 5.915, 24.73], [0.893, 2.415, 23.249], [9.955, 9.414, 24.781], [5.028, 0.666, 22.963], [6.393, 5.916, 21.122], [5.241, 2.601, 19.17], [8.971, 7.574, 18.743], [10.277, 7.665, 22.967], [5.156, 9.298, 19.238], [5.029, 7.664, 22.968], [3.775, 9.954, 17.76], [10.278, 4.166, 22.965], [10.42, 9.284, 19.241], [2.262, 2.415, 24.723], [8.727, 0.161, 18.712], [8.809, 4.163, 24.358], [6.146, 2.414, 23.26], [7.799, 4.196, 20.691], [9.955, 5.914, 24.781], [7.876, 7.616, 20.686], [3.629, 9.536, 20.568], [5.028, 4.163, 22.967], [2.304, 0.662, 22.768], [6.441, 7.616, 19.199], [0.894, 5.915, 23.255], [2.263, 9.418, 24.728], [3.556, 4.162, 24.355], [7.514, 2.417, 24.737], [7.556, 4.16, 22.774], [4.463, 2.115, 17.421], [2.527, 4.206, 20.601], [7.447, 7.512, 17.279], [7.556, 0.67, 22.774], [1.184, 2.458, 21.141], [7.555, 7.664, 22.773], [4.704, 9.414, 24.779], [3.556, 0.663, 24.353], [8.944, 9.378, 20.771], [6.143, 5.913, 23.257], [3.933, 4.277, 19.076], [3.558, 7.663, 24.357], [7.513, 9.418, 24.728], [3.844, 7.556, 18.902], [2.306, 4.166, 22.769], [1.123, 9.358, 21.079], [8.808, 7.664, 24.357], [9.957, 2.413, 24.778], [10.277, 0.664, 22.963], [8.744, 8.758, 16.225], [3.711, 5.953, 20.909], [4.704, 2.412, 24.782], [3.639, 2.175, 20.41], [0.944, 0.699, 19.248], [2.368, 0.651, 20.708], [7.514, 5.916, 24.73], [8.421, 2.534, 12.024], [8.936, 5.907, 20.87], [2.306, 7.664, 22.773], [0.893, 9.415, 23.253], [8.809, 0.664, 24.358], [2.29, 4.73, 11.001], [9.985, 6.959, 14.113], [3.315, 9.093, 15.31], [9.735, 2.48, 17.319], [1.639, 8.614, 13.403], [3.555, 10.418, 13.04], [1.57, 5.384, 13.512], [9.461, 8.516, 11.999], [9.016, 4.223, 18.917], [6.436, 2.444, 21.103], [0.629, 7.0, 12.359], [0.782, 4.636, 15.229], [6.254, 4.991, 15.439], [0.819, 1.973, 12.342], [8.131, 6.491, 13.385], [7.204, 2.358, 17.723], [1.15, 7.603, 19.164], [7.107, 8.995, 11.658], [0.227, 8.588, 15.458], [7.79, 4.529, 13.814], [3.8, 0.703, 16.15], [7.86, 0.381, 16.864], [10.432, 5.909, 19.527], [4.848, 5.333, 13.334], [0.768, 9.413, 17.334], [3.136, 4.324, 12.734], [2.496, 8.208, 17.448], [7.182, 6.756, 15.223], [5.268, 1.856, 13.136], [8.925, 2.289, 20.581]]}, "structure_after_r2SCAN": {"cell_angstrom": [10.5, 10.5, 30.0], "elements": "Si O O O O O O O O O Si O Si O O Si Si Si O O O O Si O O O O O Si O O Si O O O Si Si O O O O O O O O Si O Si O O Si Si Si O Si Si Si Si O O Si O O Si O O O Si O O Si O O O Hf Hf Hf O O Hf Hf O O O O Hf O O O Hf O O Hf O O O Hf O O Hf Hf Hf O Hf O O O O Hf O Hf O O O Hf Hf O O O O Hf O Hf O Hf O O O O Hf O O O O O O O Hf O O O O Hf Hf O O O O O O O O O O Po Po Po Mg Mg O O Mg Po O Po Po Mg O O Mg Mg O O O", "tags": "101111111000101100001001001001001111110001001000101111111000110011000111211211111111222211121212121221211221222221112122212122121222112111211222111111111111111111111111111111", "positions_angstrom": [[8.564, 2.972, 13.481], [1.604, 3.578, 8.628], [2.798, 2.326, 12.43], [0.1, 5.48, 9.558], [2.46, 3.55, 15.304], [8.623, 9.796, 9.956], [7.664, 1.894, 14.358], [10.172, 2.959, 13.785], [5.649, 9.27, 10.454], [5.848, 6.997, 8.991], [1.526, 3.075, 7.095], [8.261, 9.441, 5.364], [9.047, 2.84, 10.538], [1.726, 1.472, 7.03], [0.653, 8.556, 10.081], [5.15, 6.593, 12.321], [8.939, 3.014, 6.01], [4.393, 4.19, 7.037], [9.164, 0.213, 7.487], [5.529, 4.785, 5.979], [4.438, 1.089, 10.679], [5.599, 0.946, 6.193], [9.341, 0.075, 5.87], [4.269, 7.815, 12.944], [7.541, 5.536, 7.548], [2.897, 3.779, 6.432], [9.387, 5.658, 11.845], [0.413, 10.182, 5.608], [8.28, 0.438, 8.808], [6.593, 9.116, 17.216], [4.138, 5.215, 8.27], [7.196, 8.347, 5.996], [0.152, 3.176, 10.8], [7.06, 10.155, 13.023], [8.325, 4.186, 9.989], [3.254, 8.867, 13.576], [2.042, 8.749, 9.214], [5.812, 0.385, 15.286], [1.435, 9.415, 7.848], [3.192, 10.084, 5.959], [8.231, 4.339, 5.307], [4.449, 6.174, 10.894], [5.116, 2.912, 7.733], [6.744, 0.899, 8.522], [8.381, 6.85, 9.728], [7.1, 5.345, 5.989], [7.702, 2.66, 7.034], [7.386, 6.855, 8.492], [2.948, 9.696, 10.136], [7.171, 6.848, 5.309], [1.136, 4.274, 9.979], [4.335, 6.47, 9.292], [3.995, 1.254, 12.232], [8.99, 1.752, 9.414], [4.509, 10.149, 9.851], [10.039, 9.531, 10.888], [6.464, 0.864, 13.8], [1.708, 10.411, 6.591], [7.702, 8.119, 7.526], [9.097, 1.572, 5.218], [9.142, 5.548, 10.259], [5.873, 5.913, 17.074], [4.488, 10.1, 8.188], [6.295, 1.896, 7.331], [0.15, 0.354, 11.488], [6.686, 7.05, 12.215], [5.653, 8.899, 6.014], [4.717, 10.113, 6.579], [10.487, 3.394, 6.521], [8.13, 4.394, 16.332], [8.507, 3.21, 17.348], [2.998, 7.416, 8.996], [4.792, 5.658, 24.553], [1.307, 5.654, 20.907], [5.188, 5.664, 19.174], [6.231, 9.162, 23.026], [10.563, 2.27, 19.094], [1.315, 6.829, 16.026], [1.179, 3.929, 18.933], [7.716, 0.356, 20.403], [2.582, 7.373, 20.421], [6.11, 0.41, 19.087], [6.46, 9.118, 20.856], [6.526, 4.05, 18.977], [2.35, 5.66, 24.501], [0.98, 2.161, 23.021], [10.043, 9.16, 24.552], [5.116, 0.411, 22.735], [6.477, 5.67, 20.895], [5.329, 2.377, 18.962], [9.047, 7.341, 18.52], [10.365, 7.411, 22.738], [5.241, 9.067, 19.049], [5.117, 7.409, 22.739], [3.829, 9.832, 17.628], [10.366, 3.911, 22.737], [10.499, 9.044, 19.048], [2.35, 2.161, 24.494], [8.802, -0.075, 18.504], [8.896, 3.909, 24.13], [6.234, 2.16, 23.031], [7.874, 3.953, 20.469], [10.043, 5.66, 24.552], [7.954, 7.36, 20.474], [3.703, 9.294, 20.364], [5.116, 3.909, 22.738], [2.392, 0.408, 22.539], [6.52, 7.375, 18.99], [0.982, 5.661, 23.026], [2.35, 9.164, 24.499], [3.644, 3.908, 24.127], [7.601, 2.163, 24.508], [7.644, 3.906, 22.546], [4.555, 1.998, 17.181], [2.593, 3.974, 20.379], [7.508, 7.31, 17.078], [7.644, 0.416, 22.546], [1.263, 2.224, 20.9], [7.643, 7.41, 22.545], [4.791, 9.159, 24.55], [3.644, 0.408, 24.124], [9.02, 9.121, 20.569], [6.23, 5.659, 23.028], [4.009, 4.042, 18.888], [3.645, 7.409, 24.128], [7.601, 9.164, 24.499], [3.921, 7.35, 18.67], [2.394, 3.912, 22.54], [1.2, 9.116, 20.85], [8.896, 7.41, 24.128], [10.044, 2.159, 24.55], [10.365, 0.41, 22.734], [8.822, 8.55, 16.039], [3.786, 5.737, 20.684], [4.792, 2.158, 24.553], [3.723, 1.911, 20.171], [1.009, 0.459, 19.035], [2.445, 0.41, 20.486], [7.601, 5.661, 24.501], [8.406, 2.429, 11.949], [9.018, 5.656, 20.638], [2.394, 7.41, 22.544], [0.981, 9.16, 23.025], [8.897, 0.41, 24.129], [2.223, 4.791, 10.97], [10.022, 6.828, 14.01], [3.28, 8.943, 15.21], [9.792, 2.228, 17.074], [1.715, 8.468, 13.219], [3.559, 10.378, 13.027], [1.628, 5.319, 13.434], [9.478, 8.438, 11.964], [9.094, 3.95, 18.702], [6.524, 2.203, 20.867], [0.642, 6.878, 12.248], [0.868, 4.601, 15.159], [6.302, 4.812, 15.271], [0.84, 1.946, 12.294], [8.179, 6.378, 13.291], [7.273, 2.119, 17.513], [1.218, 7.369, 18.94], [7.16, 8.906, 11.559], [0.282, 8.447, 15.29], [7.815, 4.399, 13.687], [3.848, 0.552, 16.026], [7.897, 0.172, 16.702], [10.52, 5.671, 19.309], [4.902, 5.281, 13.291], [0.842, 9.223, 17.139], [3.19, 4.311, 12.621], [2.595, 8.04, 17.204], [7.216, 6.584, 15.067], [5.301, 1.781, 13.098], [9.01, 2.035, 20.359]]}, "run_times": ["melt and quench of 2 cells with the learned potential PET-MAD, 64 runs (174 atoms): 2,159 to 5,844 s each on 4 vCPUs (AMD EPYC, Intel Xeon).", "r²SCAN relaxation, 128 runs (174 atoms): 508 to 2,954 s each on 16 vCPUs (AMD EPYC, Intel Xeon).", "HSE06 single point, 4 runs (174 atoms): 959 to 1,443 s each on 16 vCPUs (AMD EPYC)."]}